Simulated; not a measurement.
{"property": "formation energy and charge levels of a defect in a 2D semiconductor or insulator", "host": "monolayer MoS₂ (2H)", "formula": "MoS2", "defect": "C on a site of S beside a vacancy on a site of S in the same plane of atoms", "symbol": "C_S–v_S", "series": ["Atoms on a site of S, beside a vacancy on a site of S in the same plane of atoms, in monolayer MoS₂, with what is put in changing", "Monolayers with C on the site of an anion beside a vacancy on the site of an anion in the same plane of atoms, with the host changing"], "method": "Plane-wave PAW DFT in our DFT code, on a free-standing monolayer that repeats only in its plane, with no symmetry and no vibrations. r²SCAN+rVV10 made 74 rough relaxations in a cell of 48 sites at one k-point, from different sites, remade bonds, random moves and net spins, and from the lowest neutral shapes among 120 relaxations in the learned potential PET-MAD and in another. r²SCAN+rVV10 relaxed the lowest few at each charge in the main cell of 108 sites at Γ, and HSE06, which has no dispersion here, relaxed the lowest few of those, and each charge's shape at the next. r²SCAN+rVV10 also tried HSE06's lowest. rev-vdW-DF2 relaxed only r²SCAN+rVV10's lowest, or failing that HSE06's. Each of these three functionals has its own lattice, which is held. Forces were brought under 0.025 eV/Å. The charges from −2 to +2 were tried. The screened hybrid is a single point on HSE06's structure. It is r²SCAN with a share of exact exchange that follows the sheet's calculated screening, from 6% at short range to 100% at long range. Spin–orbit coupling is only in the values that name it, which are single points with any moment along the normal. Each listed charge's lowest state in the main cell was tested by our DFT code's search for lower electronic states. A charged cell is corrected to a lone defect by our own form of the dielectric-slab correction (after Komsa and others, Phys. Rev. X 4, 031044), with r²SCAN+rVV10's static polarisabilities and the far atoms' potentials.", "lab_check_and_known_error": "This kind missed its lab check for levels, sites and ionisation energies, and passed it for the type of doping. The levels were measured by tunnelling in Mo and W dichalcogenides on substrates, while these sheets are free, and are themselves uncertain by 0.1 to 0.35 eV. With spin–orbit shifts added, HSE06's one-electron levels missed 21 measured depths by 0.30 eV on average (14% of the gap, against a mark of 10%), mostly by being shallower, and ordered 87% of clearly different pairs rightly. Its charge transition levels missed 12 by 0.29 eV (15%), the screened hybrid's by 0.27 (14%), and both ordered only 55% rightly. HSE06 had the measured type of doping in 24 of 26 cases, and the site, shape or spin in 10 of 14, some of them measured on thicker crystals, and two hosts' ionisation energies missed by 3% on average. Before doubtful measurements were set aside those were 25 of 29, 10 of 15 and, for three hosts, 6%. No formation energy was checked against a measurement. In r²SCAN+rVV10, and mostly in Mo and W dichalcogenides, a cell about twice as large moved formation energies and levels by 0.02 eV on average (under 1% of the mean energy or gap), though a shallow carrier's can move by 0.2. In that functional VASP repeated 49 formation energies to 0.02 eV on average (0.7% of their mean size), and 99 levels to under 0.01 eV (0.3% of the gap). In 59 cases from across this kind, a search with three times the starts found an HSE06 state that was over 0.1 eV lower (4% of a typical gap) at 10 of 195 charges, by up to 0.85 eV, though at none in a Mo or W dichalcogenide.", "definitions": "A defect counts as named while its guests stay near their sites and no other atom leaves its own by most of a bond. Other defects of the same atoms, such as swaps, weren't searched in full. Charge transition levels are thermodynamic, between the lowest shapes and spins found at each charge, and include the weakly screened energy of charging a sheet in vacuum. Of the band gaps, only the screened hybrid's and G₀W₀'s have that energy too, so a level just beyond another method's edge (a negative depth) can be inside a free sheet's gap. The screened hybrid's depths can be a few tenths of an eV too large, as its gap is mostly wider than G₀W₀'s and lacks spin–orbit coupling. A substrate or a dielectric would narrow the gap, and make donors and acceptors shallower. A carrier spreads over the cell if its mean weight on the outer half of the atoms is over 60% of that on all. A charge that is only such a carrier isn't counted, and a method that doesn't hold a charge has no value for its levels. A defect that is positive at mid-gap acts as a donor, and one that is negative as an acceptor, while a neutral one may still be a deep trap. There two charges are given where a level lies within 0.1 eV, and a neutral defect's spread carrier counts as given up. The screening length is 2π times the in-plane polarisability. One-electron levels are Kohn–Sham eigenvalues above that method's valence band, aligned by the far atoms with no charge correction. They're among the ten bands on either side of the last filled one, less those that spread over the cell. Without spin or spin–orbit coupling each holds two electrons. HSE06's solid reservoirs have r²SCAN+rVV10's cells, which are scaled to its own minimum unless they hold layers, chains or molecules. In a limit that is rich in one of the host's elements, the monolayer sets the other's, and no further compound is considered. A method in which the monolayer is unstable against its elements has no such limits. Heights count from the bent sheet, and nearest atoms are in Å from the defect's middle, with z along the normal. Moments are Hirshfeld's. A small v is a vacancy.", "notes": ["In HSE06 the level to the charge +2 lies well inside the valence band, and isn't listed.", "In the screened hybrid the charge -2 is stable over less than 0.15 eV, which is within the method's error."], "host_values": {"lattice_constants_Å": {"HSE06": [3.15], "r²SCAN+rVV10": [3.172], "rev-vdW-DF2": [3.17]}, "bonds_in_HSE06_Å": {"Mo–S": [2.39]}, "band_gap_eV": {"HSE06": 2.22, "screened hybrid": 2.75, "r²SCAN+rVV10": 1.77, "rev-vdW-DF2": 1.73, "r²SCAN+rVV10 with spin–orbit coupling": 1.73, "G₀W₀ from r²SCAN, on HSE06's structure": 2.49}, "valence_band_from_the_vacuum_eV": {"HSE06": -6.38, "screened hybrid": -6.66, "r²SCAN+rVV10": -6.16, "rev-vdW-DF2": -6.16, "r²SCAN+rVV10 with spin–orbit coupling": -6.12}, "static_screening_length_in_r²SCAN+rVV10_Å": 42.2, "formation_energy_eV_per_formula_unit": {"HSE06": -2.92, "r²SCAN+rVV10": -2.78, "rev-vdW-DF2": -2.68}}, "formation_energy_when_neutral_eV": {"from graphite and α-S": {"HSE06": 6.96, "r²SCAN+rVV10": 6.89, "rev-vdW-DF2": 6.61}, "on the two limits": "They are lower bounds, since a guest's own compounds with the host's elements may form first, which can raise them by several eV.", "Mo-rich, with C from graphite": {"HSE06": 4.04, "r²SCAN+rVV10": 4.11, "rev-vdW-DF2": 3.93}, "S-rich, with C from graphite": {"HSE06": 6.96, "r²SCAN+rVV10": 6.89, "rev-vdW-DF2": 6.61}}, "energy_to_part_it_into_its_two_neutral_defects_eV": {"HSE06": -0.06, "r²SCAN+rVV10": -0.05, "rev-vdW-DF2": -0.04}, "charge_with_the_Fermi_level_at_mid_gap": {"HSE06": "0", "screened hybrid": "0", "r²SCAN+rVV10": "0", "rev-vdW-DF2": "0"}, "charges_stable_within_the_gap": {"HSE06": [0, -1], "screened hybrid": [1, 0, -1, -2]}, "charge_transition_levels": [{"transition": "(+1/0)", "from_the_vacuum_eV": {"HSE06": -6.43, "screened hybrid": -6.42, "r²SCAN+rVV10": -6.37, "rev-vdW-DF2": -6.41, "r²SCAN+rVV10 with spin–orbit coupling": -6.37}, "above_the_valence_band_eV": {"HSE06": -0.05, "screened hybrid": 0.24, "r²SCAN+rVV10": -0.21, "rev-vdW-DF2": -0.25, "r²SCAN+rVV10 with spin–orbit coupling": -0.24}, "below_the_conduction_band_eV": {"HSE06": 2.27, "screened hybrid": 2.52, "r²SCAN+rVV10": 1.98, "rev-vdW-DF2": 1.98, "r²SCAN+rVV10 with spin–orbit coupling": 1.97}}, {"transition": "(0/-1)", "from_the_vacuum_eV": {"HSE06": -5.04, "screened hybrid": -5.08, "r²SCAN+rVV10": -5.05, "rev-vdW-DF2": -5.03, "r²SCAN+rVV10 with spin–orbit coupling": -5.05}, "above_the_valence_band_eV": {"HSE06": 1.33, "screened hybrid": 1.58, "r²SCAN+rVV10": 1.11, "rev-vdW-DF2": 1.13, "r²SCAN+rVV10 with spin–orbit coupling": 1.07}, "below_the_conduction_band_eV": {"HSE06": 0.89, "screened hybrid": 1.18, "r²SCAN+rVV10": 0.66, "rev-vdW-DF2": 0.6, "r²SCAN+rVV10 with spin–orbit coupling": 0.66}}, {"transition": "(-1/-2)", "from_the_vacuum_eV": {"HSE06": -3.94, "screened hybrid": -3.94, "r²SCAN+rVV10": -3.98, "rev-vdW-DF2": -4.06, "r²SCAN+rVV10 with spin–orbit coupling": -3.98}, "above_the_valence_band_eV": {"HSE06": 2.44, "screened hybrid": 2.72, "r²SCAN+rVV10": 2.18, "rev-vdW-DF2": 2.1, "r²SCAN+rVV10 with spin–orbit coupling": 2.15}, "below_the_conduction_band_eV": {"HSE06": -0.22, "screened hybrid": 0.03, "r²SCAN+rVV10": -0.41, "rev-vdW-DF2": -0.37, "r²SCAN+rVV10 with spin–orbit coupling": -0.42}}], "agreement_of_the_methods": "HSE06, r²SCAN+rVV10 and rev-vdW-DF2 agree on the sign of the formation energy from the elements, and span 0.35 eV, or 5% of the largest. HSE06, screened hybrid, r²SCAN+rVV10 and rev-vdW-DF2 agree on its charge at mid-gap. From the vacuum, the 4 functionals' (+1/0) levels span 0.06 eV, or 3% of HSE06's gap. From the vacuum, the 4 functionals' (0/-1) levels span 0.05 eV, or 2% of HSE06's gap. From the vacuum, the 4 functionals' (-1/-2) levels span 0.12 eV, or 5% of HSE06's gap.", "states": [{"charge": 1, "method": "HSE06", "net_spin_μB": 1, "structure": "One C lies 0.76 Å inwards from a site of S, with 3 Mo at 1.98 (×2) and 2.01 Å. A site of S is empty, and around it Mo–Mo is 3.12 (×2) and 3.16 Å, against 3.15 Å in the perfect sheet. The two sites are 3.15 Å apart, in one plane of atoms.", "largest_moments_μB": ["Mo 0.25", "Mo 0.20", "Mo 0.16", "Mo 0.07", "Mo 0.05"], "Bader_charges_e": ["C -0.88"], "one_electron_levels_in_the_gap_eV": {"HSE06": ["1.09: up, empty, 51% on Mo, 32% on S, 16% on C", "1.48: up, empty, 71% on Mo, 28% on S", "1.90: up, empty, 57% on Mo, 31% on S, 12% on C", "0.57: down, empty, 67% on Mo, 29% on S", "1.25: down, empty, 46% on Mo, 34% on S, 20% on C", "1.80: down, empty, 71% on Mo, 28% on S", "2.06: down, empty, 69% on Mo, 26% on S, 5% on C"], "r²SCAN+rVV10 with spin–orbit coupling": ["0.16: empty", "0.68: empty", "0.76: empty", "1.06: empty", "1.23: empty", "1.40: empty", "1.51: empty"]}, "charge_correction_eV": 0.75, "nearest_atoms": ["C 0.78 -1.38 0.70", "Mo 0.79 -3.18 -0.12", "Mo 2.32 -0.43 -0.14", "Mo -0.76 -0.43 -0.17", "S 0.77 -1.36 -1.76", "Mo -2.36 2.30 -0.11", "Mo 0.77 2.29 -0.14", "S -2.24 -1.28 1.47", "S 2.25 1.35 1.46", "S -3.85 1.39 1.49", "S 3.86 -1.34 1.47", "S 0.75 4.04 1.47", "S -2.33 4.06 1.48", "S -0.76 -4.04 1.49", "S 2.35 -4.04 1.48", "S -0.80 1.41 -1.65", "Mo -2.35 -3.16 -0.04"]}, {"charge": 0, "method": "HSE06", "net_spin_μB": 0, "structure": "One C lies 0.77 Å inwards and 0.05 Å sideways from a site of S, with 3 Mo at 2.01 Å. A site of S is empty, and around it Mo–Mo is 3.04 (×2) and 3.06 Å, against 3.15 Å in the perfect sheet. The two sites are 3.15 Å apart, in one plane of atoms.", "Bader_charges_e": ["C -0.88"], "one_electron_levels_in_the_gap_eV": {"HSE06": ["0.09: filled, 67% on Mo, 29% on S", "1.36: empty, 46% on Mo, 33% on S, 21% on C", "1.89: empty, 72% on Mo, 28% on S", "2.13: empty, 70% on Mo, 24% on S, 5% on C"], "r²SCAN+rVV10 with spin–orbit coupling": ["0.07 (×2): filled", "0.86 (×2): empty", "1.36 (×2): empty", "1.60 (×2): empty"]}, "nearest_atoms": ["C 0.77 -1.35 0.67", "Mo 2.34 -0.47 -0.18", "Mo 0.80 -3.19 -0.13", "Mo -0.76 -0.40 -0.22", "Mo 0.74 2.24 -0.16", "S 0.78 -1.39 -1.78", "Mo -2.30 2.24 -0.16", "S 2.22 1.29 1.43", "S -2.22 -1.27 1.44", "S -3.80 1.35 1.46", "S 0.75 3.99 1.46", "S -2.29 4.00 1.46", "S 3.87 -1.37 1.45", "S -0.75 -4.04 1.48", "S 2.36 -4.06 1.47", "S -0.79 1.40 -1.75", "Mo -2.33 -3.17 -0.06"], "next_states_found": [{"higher_by_eV": {"HSE06": 0.43}, "net_spin_μB": 2, "structure": "One C lies 0.65 Å inwards from a site of S, with 3 Mo at 1.95 and 2.02 (×2) Å. A site of S is empty, and around it Mo–Mo is 3.13, 3.17 and 3.27 Å, against 3.15 Å in the perfect sheet. The two sites are 3.15 Å apart, in one plane of atoms."}]}, {"charge": -1, "method": "HSE06", "net_spin_μB": 1, "structure": "One C lies 0.63 Å inwards and 0.07 Å sideways from a site of S, with 3 Mo at 1.98, 2.02 and 2.05 Å. A site of S is empty, and around it Mo–Mo is 3.02, 3.04 and 3.14 Å, against 3.15 Å in the perfect sheet. The two sites are 3.15 Å apart, in one plane of atoms.", "largest_moments_μB": ["C 0.36", "Mo 0.34", "S 0.05", "Mo 0.05"], "Bader_charges_e": ["C -0.93"], "one_electron_levels_in_the_gap_eV": {"HSE06": ["0.18: up, filled, 66% on Mo, 28% on S, 5% on C", "0.67: up, filled, 49% on Mo, 33% on S, 18% on C", "2.05: up, empty, 73% on Mo, 25% on S", "2.21: up, empty, 70% on Mo, 26% on S", "0.26: down, filled, 66% on Mo, 29% on S, 5% on C", "1.67: down, empty, 52% on Mo, 31% on S, 17% on C", "2.13: down, empty, 72% on Mo, 27% on S"], "r²SCAN+rVV10 with spin–orbit coupling": ["0.17: filled", "0.22: filled", "0.62: filled", "1.19: empty", "1.53: empty", "1.59: empty", "1.68: empty"]}, "charge_correction_eV": 0.76, "nearest_atoms": ["C 0.77 -1.34 0.81", "Mo -0.70 -0.47 -0.20", "Mo 2.32 -0.49 -0.18", "Mo 0.81 -3.16 -0.13", "Mo 0.74 2.21 -0.15", "Mo -2.28 2.24 -0.15", "S 0.79 -1.41 -1.82", "S 2.24 1.26 1.43", "S -2.22 -1.31 1.43", "S -3.80 1.34 1.46", "S 0.75 3.97 1.46", "S 3.86 -1.37 1.45", "S -2.28 3.99 1.47", "S -0.73 -4.04 1.48", "S 2.35 -4.05 1.47", "S -0.77 1.35 -1.73"]}, {"charge": -2, "method": "HSE06", "net_spin_μB": 0, "structure": "One C lies 0.59 Å inwards and 0.08 Å sideways from a site of S, with 3 Mo at 1.92, 2.03 and 2.07 Å. A site of S is empty, and around it Mo–Mo is 2.99, 3.06 and 3.22 Å, against 3.15 Å in the perfect sheet. The two sites are 3.15 Å apart, in one plane of atoms.", "Bader_charges_e": ["C -0.99"], "one_electron_levels_in_the_gap_eV": {"HSE06": ["0.18: up, filled, 70% on Mo, 26% on S", "0.43: up, filled, 66% on Mo, 29% on S, 5% on C", "1.06: up, filled, 51% on Mo, 32% on S, 18% on C", "0.18: down, filled, 70% on Mo, 26% on S", "0.43: down, filled, 66% on Mo, 29% on S, 5% on C", "1.06: down, filled, 51% on Mo, 32% on S, 18% on C"], "r²SCAN+rVV10 with spin–orbit coupling": ["0.07 (×2): filled", "0.17 (×2): filled", "0.40 (×2): filled", "0.96 (×2): filled"]}, "charge_correction_eV": 3.07, "nearest_atoms": ["C 0.77 -1.33 0.85", "Mo -0.64 -0.54 -0.19", "Mo 2.31 -0.51 -0.19", "Mo 0.81 -3.15 -0.13", "Mo 0.72 2.20 -0.13", "Mo -2.27 2.24 -0.14", "S 0.81 -1.44 -1.85", "S 2.26 1.26 1.43", "S -3.80 1.33 1.47", "S 0.74 3.96 1.48", "S -2.24 -1.32 1.41", "S 3.85 -1.38 1.45", "S -2.28 3.98 1.49", "S -0.73 -4.05 1.48", "S 2.35 -4.06 1.47", "S -0.77 1.30 -1.71"], "next_states_found": [{"higher_by_eV": {"HSE06": 0.23}, "net_spin_μB": 2, "structure": "One C lies 0.61 Å inwards and 0.08 Å sideways from a site of S, with 3 Mo at 1.99, 2.03 and 2.05 Å. A site of S is empty, and around it Mo–Mo is 3.09, 3.14 and 3.16 Å, against 3.15 Å in the perfect sheet. The two sites are 3.15 Å apart, in one plane of atoms."}]}], "run_times": ["r²SCAN+rVV10 single point in our DFT code (48 atoms): 16 s on 4 vCPUs (AMD EPYC).", "r²SCAN+rVV10 rough relaxations of the search, up to eight in turn, in our DFT code, 16 runs (47 atoms): 69 to 1,009 s each on 4 vCPUs (AMD EPYC, Intel Xeon).", "relaxations with a learned potential, and not DFT (47 atoms): 10 s on one shared H100.", "relaxations with the learned potential PET-MAD, and not DFT (47 atoms): 89 s on 16 vCPUs (Intel Xeon).", "r²SCAN+rVV10 single point in our DFT code, 7 runs (107 to 108 atoms): 25 to 114 s each on 16 vCPUs (AMD EPYC, Intel Xeon).", "r²SCAN+rVV10 relaxation in our DFT code, 9 runs (107 atoms): 54 to 888 s each on 16 vCPUs (AMD EPYC, Intel Xeon, Intel Xeon 6975P-C).", "HSE06 single point in our DFT code (108 atoms): 13 s on one H200.", "HSE06 relaxation in our DFT code, 4 runs (107 atoms): 103 to 671 s each on 16 vCPUs (AMD EPYC, Intel Xeon).", "HSE06 relaxation in our DFT code, 8 runs (107 atoms): 16 to 27 s each on one H100.", "HSE06 search for a lower electronic state in our DFT code, 5 runs (107 atoms): 35 to 62 s each on one H100.", "r²SCAN+rVV10 search for a lower electronic state in our DFT code, 5 runs (107 atoms): 207 to 679 s each on 16 vCPUs (AMD EPYC, Intel Xeon).", "screened hybrid single point in our DFT code (108 atoms): 22 s on one H200.", "screened hybrid single point with a search for a lower electronic state in our DFT code, 5 runs (107 atoms): 30 to 90 s each on one H100.", "rev-vdW-DF2 single point in our DFT code (108 atoms): 21 s on 16 vCPUs (AMD EPYC).", "rev-vdW-DF2 relaxation with a search for a lower electronic state in our DFT code, 5 runs (107 atoms): 69 to 147 s each on 16 vCPUs (AMD EPYC, Intel Xeon).", "r²SCAN+rVV10 spin–orbit single point in our DFT code (108 atoms): 10 s on one H200.", "r²SCAN+rVV10 spin–orbit single point with a search for a lower electronic state in our DFT code, 5 runs (107 atoms): 17 to 32 s each on one H100."]}